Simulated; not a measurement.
{"formula": "Ag2BeGeS4", "space_group": "I-4", "property": "spin–orbit splittings at the band edges", "method": {"name": "r²SCAN with spin–orbit coupling", "program": "dft", "known_error": "In our tests on 11 semiconductors with no atom heavier than tellurium, r²SCAN's split-off energies were typically 5% under the measured ones (in Carrier and Wei, arXiv:cond-mat/0403409), while its gaps are usually too narrow, and its spin splittings have had only one test against measurement (Sakano et al., arXiv:1205.3005)."}, "notes": ["The bands, and so the gap, were made self-consistent with spin–orbit coupling, with no atom moved.", "The remaining notes are on the crystal's structure and ground state.", "r²SCAN puts Cu's and Ag's filled d levels too high, so such a compound's gap is typically 0.6 to 1.1 eV too narrow, and can close."], "values": {"r²SCAN_gap_without_the_coupling_eV": 1.96, "r²SCAN_gap_with_the_coupling_eV": 1.95, "valence_top_at": "Γ", "conduction_bottom_at": "Γ", "valence_spin_splitting_meV": 2, "valence_spin_splitting_coefficient_α_eV_Å": 0.07, "conduction_spin_splitting_meV": 0, "conduction_spin_splitting_coefficient_α_eV_Å": "under 0.05"}, "structure": {"cell": {"a": 5.668, "c": 9.839}, "sites": [["Ag", "2a", 0, 0, 0], ["Ag", "2c", 0, 0.5, 0.25], ["Be", "2b", 0, 0, 0.5], ["Ge", "2d", 0, 0.5, 0.75], ["S", "8g", 0.1941, 0.2425, 0.6193]], "relaxed_in": "r²SCAN", "starting_structure": "a calculated one, made by putting other elements into a structure from the Materials Project or the Crystallography Open Database and relaxing it with the learned potential PET-OMat"}, "ground_state": {"method": "r²SCAN", "program": "dft", "energy_above_hull_meV_per_atom": 0, "magnetic_order": "none"}, "notes_on_the_results": {"notes": ["Without the coupling, neither edge is a threefold level that lies clear of the other bands, so no split-off energy is given.", "Spins at the valence edge: the band's two branches lie 2.4 meV apart. The edge lies 0.018 Å⁻¹ from Γ, where time reversal makes them meet, and under 1 meV higher than the band there. Near Γ they part by 2αk, with a linear coefficient α of 0.07 eV Å across [0 0 1] and next to nothing along it. The spins turn the opposite way to k as k goes round the point, in Dresselhaus's pattern. Their component along any one axis makes up at most 50% of their squared length, with each direction of k weighted by its splitting squared.", "Spins at the conduction edge: the band's two branches lie within 1 meV of each other. Near Γ they have no splitting that is linear in k, or one with a coefficient under 0.05 eV Å."]}, "run_times": {"this_property": ["r²SCAN+SOC single point with band energies (8 atoms, 4×4×4 k-mesh, with a search for the band edges): 85 s on 16 vCPUs (AMD EPYC)."]}}